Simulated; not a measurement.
{"formula": "YRhGa6", "space_group": "P4/mmm", "property": "orbital make-up of the electronic states", "method": {"name": "r²SCAN, with Löwdin's projections of the states", "program": "our DFT code", "known_error": "In our tests on 61 crystals, our DFT code and VASP agreed within 0.05 eV on a centre and 1 point on a share nine times in ten, but another choice of orbitals often changes a share by 10 to 60% of itself, and typically moves a centre by 0.1 eV, or by 0.3 for an early metal's d and 0.7 for a metal's p."}, "notes": ["Our DFT code projects the states on free atoms' orbitals, made orthogonal by Löwdin's method, and our own script averages over energy, so counts and shares are approximate.", "A shell's centre is the mean energy of the middle 80% of its filled states, over all its element's atoms, and its marks are the means around their 10% and 90% points. Its count includes its share of the bonds, so a formally empty shell has one too.", "Energies are from the Fermi level, and states are counted down to −12 eV, or −17 for Y 4d, Ga 4s and Ga 4p. A shell may have gaps between its marks, so its centre is a mean and needn't be a level. Weight in a distant band can pull a mark far out, and the centre too.", "Densities of states are of both spins, and are converged to about 5%, except beside narrow peaks and in dips. Those at the Fermi level are averaged over about 0.1 eV, so beside a steep edge they take in its tail.", "The rest of the states lies in shells that aren't named, such as most elements' outer s, or in no orbital, as between the atoms. Most metals' empty p shells aren't projected on, so their neighbours' counts and shares take in part of that weight.", "The d shell of Y is wide enough to take in part of the neighbours' states, so its weight in the filled states and at the Fermi level can be too high."], "values": {"filled_shells": {"Y 4d": {"electrons_per_atom": 2.0, "centre_eV": -2.69, "lower_mark_eV": -7.6, "upper_mark_eV": -0.5}, "Rh 4d": {"electrons_per_atom": 8.4, "centre_eV": -2.9, "lower_mark_eV": -5.0, "upper_mark_eV": -1.3}, "Ga 4s": {"electrons_per_atom": 1.0, "centre_eV": -7.08, "lower_mark_eV": -10.3, "upper_mark_eV": -2.6}, "Ga 4p": {"electrons_per_atom": 2.1, "centre_eV": -3.92, "lower_mark_eV": -8.7, "upper_mark_eV": -0.9}}, "states_at_the_fermi_level_per_eV_per_atom": 0.28, "mean_states_per_eV_per_atom_in_ranges_from_the_fermi_level": {"−1.5 to 0 eV": 0.36, "−0.3 to 0 eV": 0.27, "0 to 0.3 eV": 0.29, "0 to 1.5 eV": 0.3}, "shares_at_the_fermi_level_percent": {"Ga 4p": 56, "Y 4d": 17, "Rh 4d": 13, "Ga 4s": 10, "the rest": 3}, "states_at_the_fermi_level_per_eV_per_atom_of_its_element": {"Y 4d": 0.38, "Rh 4d": 0.28, "Ga 4s": 0.039, "Ga 4p": 0.21}}, "structure": {"cell": {"a": 4.181, "c": 8.233}, "sites": [["Y", "1a", 0, 0, 0], ["Rh", "1b", 0, 0, 0.5], ["Ga", "2h", 0.5, 0.5, 0.1449], ["Ga", "4i", 0, 0.5, 0.3297]], "relaxed_in": "r²SCAN", "starting_structure": "a calculated one from the Alexandria database"}, "ground_state": {"method": "r²SCAN", "program": "our DFT code", "energy_above_hull_meV_per_atom": 45, "magnetic_order": "none"}, "notes_on_the_results": {"notes": ["Within 1.5 eV of the Fermi level the density of states, per eV and atom and averaged over about 0.1 eV, is highest (0.70) at the upper end of that range. Within 1.5 eV of the Fermi level it is lowest (0.17) at +0.90 eV."]}, "run_times": {"this_property": ["Our DFT code, r²SCAN single point with density of states (8 atoms, 405 k-points, 2,048-point k-mesh for the density of states): 13 s on 16 vCPUs (AMD EPYC)."]}}